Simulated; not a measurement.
{"fragment": "CHCHCHCCH", "formula": "C5H4", "face": "NiAl(100)", "about": "Part of a network of reactions for the thermal atomic layer deposition of NiAl on itself. The slab was cut from the crystal at rev-vdW-DF2's lattice (a = 2.881 Å), and is 8.6 Å thick, with its lowest 57% of atoms held and Al outermost. In rev-vdW-DF2 its surface energy is 26% above that of the lowest face that was tried, (110), at chemical potentials midway between those of the film's equilibria with its two neighbouring solids. In rev-vdW-DF2's tests of this slab with Cl, CO and an adatom, a finer k-mesh than the energies' moved an energy of adsorption by up to 0.02 eV (1.4%), a wider cell (where the site was the same) by 0.007 eV (0.4%), and more held layers by 0.03 eV (1.9%), where the percentages are of those energies' mean size.", "method": "Plane-wave PAW DFT. rev-vdW-DF2 made the structures and vibrations, from starts that learned potentials proposed, and r²SCAN+rVV10, optB88-vdW and RPBE are single points on those structures. optB88-vdW is close kin to rev-vdW-DF2, so their agreement shows little, and RPBE has no dispersion, so it binds large fragments too weakly. A star marks what is adsorbed. Each fragment is alone in its cell on a clean face, where a film that grows is crowded and rough. Energies are electronic, with no zero-point energy unless they say so. The slab is Al48Ni36, with its lowest 48 atoms held, in a cell of 1.00 nm² by 25 Å, with a dipole correction. Its k-mesh is 2×2 shifted for structures and 3×3 shifted for energies, which are extrapolated from a Gaussian smearing of 0.2 eV. Each energy had a search for lower electronic states. rev-vdW-DF2's also tested for a magnet, and the other methods have spin only where it found one. Free molecules and solids were relaxed in rev-vdW-DF2 too, in cells and meshes of their own, and each method has one cutoff for them and the slab. Atoms count as bonded within 1.22 times the sum of their covalent radii plus 0.1 Å, and hollows of different stacking aren't told apart. Wavenumbers are with the slab held still, so by the reduced mass the stretch of a bond to one of its atoms is too low, by up to about half where that atom is much the lighter.", "search": "The learned potential PET-MAD relaxed 112 starts, which were made by docking it at random sites. It then tried 96 changes to the lowest. Another learned potential relaxed 144 more starts. DFT relaxed 3 of the proposed structures.", "known_errors": ["Against 9 binding energies of H, O and small molecules on Ru, Rh and Ir, derived from measurements, the mean absolute error was 0.33 eV (29% of the mean size) in rev-vdW-DF2, 0.49 (43%) in r²SCAN+rVV10, 0.33 (29%) in optB88-vdW and 0.29 (25%) in RPBE. In rev-vdW-DF2, all of them were too strong. RPBE's error is mostly that of NH₃ and two alkanes, which it binds too weakly or not at all. In rev-vdW-DF2, 7 differences between them of over 0.2 eV (0.61 on average) were 25% off, and 100% had the right sign. So rev-vdW-DF2 missed our pass mark (0.2 eV and 25%, with differences under 50% off and 85% right in sign). Trends between faces are barely tested. No measured case had a halogen, a precursor or a large ligand, or was on Mo or a compound.", "A random 75 early fragments were searched again, about three times as hard and from another seed. In rev-vdW-DF2 that found a state over 0.1 eV lower (3% of a mean formation energy) in 6 of them, by at most 0.8 eV. The larger ones among them had had about 50 to 65 starts on PET-MAD, where later ones have 112."], "first_starts_that_became_something_else_on_PET-MAD": {"CHCHCCCH* + H*": 3, "cyclo[C(CH)CHCHCH]*": 2, "CHCHCHCC* + H*": 2, "cyclo[CCHCHCHCH]*": 2, "others": 3}, "formation_energy_eV": {"reaction": "5 CH4(g) → CHCHCHCCH* + 8 H2(g)", "rev-vdW-DF2": 4.28, "r²SCAN+rVV10": 4.99, "optB88-vdW": 4.09, "RPBE": 5.66, "range": "1.57 eV, 33% of their mean size (0.90 eV without RPBE)", "signs": "agree"}, "in_rev-vdW-DF2": {"bonded": "C to 2 Al (×3)", "bonds_to_the_slab_Å": {"C1–Al(s)": [2.1, 2.1], "C3–Al(s)": [2.11, 2.11], "C8–Al(s)": [2.09, 2.09]}, "own_bonds_Å": {"C1–H2": 1.11, "C1–C3": 1.48, "C3–C4": 1.42, "C4–H5": 1.1, "C4–C6": 1.4, "C6–H7": 1.1, "C6–C8": 1.44, "C8–H9": 1.1}, "bader_charge_e": -3.32, "bader_charges_e": {"C1": -1.13, "H2": 0.01, "C3": -0.99, "C4": -0.04, "H5": 0.01, "C6": -0.03, "H7": 0.01, "C8": -1.14, "H9": -0.01}, "work_function_eV": {"clean": 4.22, "with_it": 4.08}, "largest_move_of_a_slab_atom_Å": 0.32, "wavenumbers_cm-1": "92 186 234 280 294 335 359 415 427 554 684 718 758 843 922 934 1013 1091 1199 1223 1239 1410 1420 2916 2916 2980 3013", "poses_and_their_eV_above_it_on_the_structures_mesh": [["C to 2 Al (×3); C to 1 Al", -0.02], ["C to 2 Al (×3)", 0.0]], "structure_Å": "C1 0.00 0.00 1.49; H2 0.25 0.37 2.50; C3 -0.82 -1.23 1.46; C4 -1.28 -1.90 2.63; H5 -1.00 -1.46 3.60; C6 -2.06 -3.06 2.71; H7 -2.27 -3.36 3.74; C8 -2.62 -3.93 1.71; H9 -3.17 -4.75 2.21; Al(s) -0.68 1.39 0.06; Al(s) 1.54 -0.09 0.06; Al(s) -2.23 -0.97 -0.09; Al(s) -0.04 -2.43 -0.08; Al(s) -3.82 -3.33 0.11; Al(s) -1.61 -4.80 0.11"}, "run_times": ["a search for a fragment's poses with the learned potential PET-MAD (93 atoms): 1,117 s on 16 vCPUs (Intel Xeon).", "relaxations with a learned potential, and not DFT (93 atoms): 24 s on one shared H100.", "rev-vdW-DF2 relaxation of a slab, 4 runs (84 to 93 atoms): 53 to 210 s each on 16 vCPUs (AMD EPYC, Intel Xeon).", "rev-vdW-DF2 single point on a slab, with a search for lower electronic states, 4 runs (84 to 93 atoms): 25 to 700 s each on 16 vCPUs (AMD EPYC, Intel Xeon).", "r²SCAN+rVV10 single point on a slab, with a search for lower electronic states, 2 runs (84 to 93 atoms): 214 to 585 s each on 16 vCPUs (Intel Xeon).", "optB88-vdW single point on a slab, with a search for lower electronic states, 2 runs (84 to 93 atoms): 37 to 52 s each on 16 vCPUs (AMD EPYC).", "RPBE single point on a slab, with a search for lower electronic states, 2 runs (84 to 93 atoms): 31 to 58 s each on 16 vCPUs (AMD EPYC, Intel Xeon).", "rev-vdW-DF2 force constants of an adsorbate by finite differences in the DFT code, 2 runs (93 atoms): 303 to 1,143 s each on 16 vCPUs (AMD EPYC, Intel Xeon)."]}